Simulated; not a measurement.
{"material": "amorphous SiO₂/largely crystalline HfO₂ with an oxide layer of 50% B and 50% Ca", "family": "dipole layers between amorphous silica and largely crystalline hafnia", "design": {"dopant": "Ca", "codopant": "B", "share": 50}, "added_cations_1e14_per_cm2": {"B": 3.63, "Ca": 3.63}, "method": "Learned potentials made this structure. NEP89 quenched the two films, and PET-MAD relaxed them, and then, with every mass set to 25 u, melted the middle of the stack at 5000 K, held it at 3200 K for 4.5 ps, cooled it to 1400 K in 9 ps and then to 100 K, and relaxed it. r²SCAN at 500 eV (PAW, Γ point, dipole correction) then relaxed it for up to 12 steps, towards 0.12 eV/Å. Atoms tagged 0 stayed where the potentials put them, and those tagged 2 moved as one body. The undoped stacks' and crystalline oxides' values were calculated beforehand in the DFT code, with the same PAW files. A threshold shift is the vacuum step of a blank, which is the same stack with a layer of HfO₂, less this stack's.", "check_against_measurements": "This method missed its check: for six elements, differences between mean shifts were 0.32 V off, where 0.25 was allowed and predicting no change gives 0.44. That supports a large change's direction, and not its size. The other quantities are unchecked. No measured shift was compared for B. No measured shift was compared for Ca.", "limits": "There is no silicon channel, gate metal or fixed charge, and the layer was put at the interface by hand. The potentials have no explicit long-range electrostatics. PET-MAD's energies favour large dipoles more than r²SCAN's do, so it probably exaggerates differences between layers. The slab's free faces can set its gap. The melt's height is fixed by an assumed volume for each oxide, which the added thickness mostly repeats.", "note": "This is one small glass. Its step scatters from glass to glass by 0.6 to 1.2 V, depending on the layer, so only the mean of many is a prediction. A state's shares are as the DFT code divides it among the atoms, and another division would give other shares.", "zero_of_the_shifts": "The blank only adds HfO₂ to HfO₂, which should shift nothing, yet its vacuum step lies 0.26 ± 0.05 V from that of the stack with no layer, for an unknown cause. So the zero of these shifts is unsure by about that much, and those from the blank were mostly more negative than the measured ones.", "threshold_shift_of_all_cells_V": {"mean": -0.657, "standard_error": 0.076, "cells": 128, "mean_from_the_stack_with_no_layer": -0.392}, "r2SCAN": {"vacuum_step_hafnia_less_silica_eV": 2.451, "slab_gap_eV": 1.398, "highest_filled_state_shares": {"O": 0.95, "Si": 0.0, "Hf": 0.05, "B": 0.0, "Ca": 0.0}, "lowest_empty_state_shares": {"O": 0.62, "Si": 0.34, "Hf": 0.0, "B": 0.0, "Ca": 0.04}, "threshold_shift_V": -4.128, "largest_force_left_eV_per_angstrom": 0.107, "dopants": {"B": {"effective_coordination_number": 3.16, "oxygen_bond_angstrom": 1.397, "share_of_its_oxygens_on_Si": 0.58, "share_of_its_oxygens_on_Hf": 0.33}, "Ca": {"effective_coordination_number": 3.93, "oxygen_bond_angstrom": 2.304, "share_of_its_oxygens_on_Si": 0.5, "share_of_its_oxygens_on_Hf": 0.57}}, "Si_O_Si_bridges": 41, "oxygens_on_one_Si": 13, "O_O_bonds": 0}, "structure_from_the_learned_potentials": {"cell_angstrom": [10.5, 10.5, 29.0], "elements": "O O O O Si O O Si Si Si O O Si O O O O Si Si O O O O O Si Si O Si O O O O O Si Si Si O Si Si Si Si O O O O O O Si O O O O O O O O O O Si Si Si O O Si O O Si O O O Si O O O Hf O O Hf O O O Hf O O Hf O Hf Hf O O O O Hf Hf Hf O O O Hf Hf O O O O O O O Hf Hf Hf Hf O O Hf Hf O O O O Hf O O Hf Hf O Hf O Hf O O O Hf O O O O O O Hf O O O O O O O B O B B O O O B Ca Ca O O Ca Ca O O", "tags": "010010111110011101101110100110101000000001110010011010100001000001101110212112121222212221121112211222222211111112221111121121121212121222221211111111111111111111", "positions_angstrom": [[6.782, 2.084, 7.656], [9.304, 9.427, 13.41], [2.41, 1.189, 8.453], [6.141, 0.869, 5.416], [9.846, 8.129, 12.6], [6.708, 7.78, 6.684], [5.175, 9.147, 14.596], [10.298, 2.039, 11.269], [10.152, 4.757, 9.904], [5.913, 0.012, 14.208], [0.974, 8.018, 12.534], [4.824, 8.987, 5.537], [7.979, 6.825, 7.102], [4.83, 2.552, 12.078], [5.864, 6.257, 12.525], [1.182, 4.784, 10.624], [10.348, 5.186, 8.338], [2.437, 0.607, 9.938], [8.382, 7.285, 10.062], [9.706, 1.882, 8.058], [1.539, 1.992, 10.705], [7.496, 0.085, 14.554], [9.039, 5.809, 10.407], [5.014, 4.557, 7.853], [5.136, 1.147, 11.419], [10.426, 5.354, 6.722], [1.465, 5.712, 6.27], [2.326, 3.593, 10.994], [1.985, 9.498, 9.622], [2.702, 5.34, 8.548], [9.688, 3.299, 10.414], [10.083, 3.88, 6.166], [2.84, 3.898, 12.446], [9.359, 0.531, 8.892], [7.016, 2.098, 6.043], [4.957, 0.007, 6.144], [5.346, 5.989, 5.594], [6.513, 0.741, 8.513], [1.21, 9.049, 8.176], [5.143, 7.518, 6.204], [9.977, 2.309, 6.512], [6.817, 7.493, 10.453], [9.701, 0.051, 15.47], [9.229, 6.787, 13.334], [9.336, 6.486, 6.227], [7.905, 10.429, 8.531], [3.697, 0.489, 10.872], [2.366, 6.455, 7.421], [0.948, 1.643, 6.177], [5.728, 0.181, 12.572], [6.048, 1.111, 10.039], [7.331, 5.355, 7.292], [9.31, 8.229, 11.017], [8.602, 1.874, 5.703], [3.537, 3.569, 9.916], [1.222, 7.476, 7.966], [6.362, 3.542, 5.643], [3.753, 7.246, 7.067], [2.174, 0.802, 6.857], [5.562, 5.588, 14.001], [5.979, 4.816, 6.572], [10.334, 9.829, 8.451], [5.356, 10.391, 7.742], [4.13, 4.898, 9.169], [1.809, 9.721, 6.829], [4.841, 5.901, 10.118], [5.432, 6.992, 11.189], [3.577, 0.885, 6.036], [9.668, 0.776, 10.466], [4.125, 7.911, 11.413], [8.472, 6.335, 14.729], [8.545, 7.534, 8.422], [7.693, 5.556, 21.758], [9.474, 4.193, 19.509], [2.441, 6.675, 22.054], [2.477, 9.536, 19.355], [7.119, 5.45, 14.561], [9.443, 1.423, 22.056], [9.569, 9.495, 19.711], [7.691, 8.082, 21.566], [2.385, 4.188, 19.797], [4.191, 4.091, 23.154], [4.183, 2.834, 21.571], [5.942, 8.047, 23.517], [2.441, 1.426, 22.056], [9.415, 6.859, 19.841], [5.943, 6.673, 22.049], [4.191, 9.34, 23.152], [2.444, 5.241, 23.584], [2.772, 0.933, 15.866], [0.633, 1.732, 17.802], [0.688, 8.081, 21.568], [7.916, 8.25, 19.517], [2.485, 0.474, 18.04], [4.118, 3.101, 19.489], [5.945, 5.239, 23.578], [0.69, 2.832, 21.573], [7.443, 9.893, 18.359], [5.952, 0.769, 18.026], [5.942, 1.424, 22.054], [9.442, 2.796, 23.526], [2.439, 8.048, 23.524], [5.942, 10.488, 23.581], [2.443, 10.49, 23.582], [4.191, 0.309, 21.762], [7.691, 2.831, 21.57], [4.117, 4.525, 18.007], [9.593, 5.674, 17.998], [7.694, 3.237, 19.402], [0.701, 3.056, 19.384], [4.369, 8.194, 16.359], [6.248, 7.002, 19.815], [7.71, 1.918, 17.819], [0.691, 9.337, 23.153], [7.692, 9.336, 23.151], [9.442, 10.486, 23.582], [5.946, 1.578, 19.854], [2.386, 1.671, 19.801], [5.906, 4.176, 19.731], [9.422, 0.44, 18.257], [0.791, 7.04, 17.851], [7.692, 0.307, 21.764], [2.404, 5.708, 18.399], [5.736, 5.768, 18.346], [9.441, 8.045, 23.52], [0.893, 8.411, 19.436], [2.189, 6.837, 19.981], [7.693, 4.09, 23.151], [3.325, 2.279, 14.059], [9.441, 5.239, 23.58], [0.571, 9.765, 17.719], [0.692, 4.088, 23.157], [4.592, 9.845, 17.499], [5.941, 2.799, 23.522], [4.609, 6.591, 14.823], [0.692, 0.305, 21.763], [0.694, 5.554, 21.764], [2.44, 2.798, 23.528], [9.444, 6.673, 22.051], [4.183, 8.084, 21.568], [9.496, 5.758, 15.835], [4.191, 5.558, 21.763], [0.795, 4.493, 17.817], [8.579, 7.608, 17.605], [3.972, 6.928, 17.836], [2.554, 8.369, 15.62], [7.606, 7.639, 16.638], [4.171, 1.809, 17.958], [8.82, 10.184, 14.499], [4.042, 3.22, 13.145], [5.145, 1.155, 15.139], [7.6, 4.938, 17.986], [9.442, 1.677, 19.861], [3.76, 1.46, 15.074], [0.803, 1.724, 14.952], [2.056, 7.291, 10.768], [8.021, 7.821, 15.342], [6.332, 7.355, 16.975], [3.341, 8.179, 13.573], [0.349, 8.345, 16.015], [10.405, 2.071, 12.815], [4.855, 4.158, 13.838]]}, "structure_after_r2SCAN": {"cell_angstrom": [10.5, 10.5, 29.0], "elements": "O O O O Si O O Si Si Si O O Si O O O O Si Si O O O O O Si Si O Si O O O O O Si Si Si O Si Si Si Si O O O O O O Si O O O O O O O O O O Si Si Si O O Si O O Si O O O Si O O O Hf O O Hf O O O Hf O O Hf O Hf Hf O O O O Hf Hf Hf O O O Hf Hf O O O O O O O Hf Hf Hf Hf O O Hf Hf O O O O Hf O O Hf Hf O Hf O Hf O O O Hf O O O O O O Hf O O O O O O O B O B B O O O B Ca Ca O O Ca Ca O O", "tags": "010010111110011101101110100110101000000001110010011010100001000001101110212112121222212221121112211222222211111112221111121121121212121222221211111111111111111111", "positions_angstrom": [[6.782, 2.084, 7.656], [9.55, 9.376, 13.347], [2.41, 1.189, 8.453], [6.141, 0.869, 5.416], [10.008, 8.093, 12.478], [6.708, 7.78, 6.684], [5.346, 9.008, 14.39], [10.311, 2.03, 11.293], [10.177, 4.748, 9.918], [6.045, -0.111, 14.039], [1.129, 7.959, 12.396], [4.824, 8.987, 5.537], [7.979, 6.825, 7.102], [4.89, 2.544, 11.978], [5.848, 6.04, 12.328], [1.211, 4.763, 10.615], [10.348, 5.186, 8.338], [2.451, 0.612, 9.942], [8.449, 7.285, 10.059], [9.706, 1.882, 8.058], [1.579, 1.98, 10.709], [7.628, -0.026, 14.356], [9.035, 5.783, 10.373], [5.014, 4.557, 7.853], [5.175, 1.123, 11.369], [10.426, 5.354, 6.722], [1.465, 5.712, 6.27], [2.357, 3.588, 11.014], [2.006, 9.501, 9.6], [2.702, 5.34, 8.548], [9.722, 3.286, 10.412], [10.083, 3.88, 6.166], [2.932, 3.928, 12.429], [9.359, 0.531, 8.892], [7.016, 2.098, 6.043], [4.957, 0.007, 6.144], [5.346, 5.989, 5.594], [6.513, 0.741, 8.513], [1.21, 9.049, 8.176], [5.143, 7.518, 6.204], [9.977, 2.309, 6.512], [6.9, 7.521, 10.464], [9.752, -0.028, 15.451], [9.356, 6.709, 13.049], [9.336, 6.486, 6.227], [7.905, 10.429, 8.531], [3.736, 0.47, 10.824], [2.366, 6.455, 7.421], [0.948, 1.643, 6.177], [5.843, 0.122, 12.417], [6.065, 1.156, 9.992], [7.331, 5.355, 7.292], [9.455, 8.243, 10.894], [8.602, 1.874, 5.703], [3.561, 3.578, 9.913], [1.222, 7.476, 7.966], [6.362, 3.542, 5.643], [3.753, 7.246, 7.067], [2.174, 0.802, 6.857], [5.705, 5.458, 13.867], [5.979, 4.816, 6.572], [10.334, 9.829, 8.451], [5.356, 10.391, 7.742], [4.13, 4.898, 9.169], [1.809, 9.721, 6.829], [4.826, 6.039, 9.955], [5.499, 6.993, 11.123], [3.577, 0.885, 6.036], [9.684, 0.782, 10.456], [4.254, 7.976, 11.362], [8.647, 6.228, 14.465], [8.545, 7.534, 8.422], [7.951, 5.43, 21.418], [9.73, 4.083, 19.195], [2.699, 6.549, 21.715], [2.735, 9.361, 19.113], [7.294, 5.34, 14.289], [9.701, 1.297, 21.716], [9.792, 9.371, 19.365], [7.949, 7.956, 21.226], [2.618, 4.048, 19.442], [4.449, 3.965, 22.815], [4.441, 2.709, 21.232], [6.2, 7.922, 23.178], [2.699, 1.3, 21.716], [9.661, 6.746, 19.496], [6.201, 6.548, 21.71], [4.449, 9.214, 22.813], [2.702, 5.115, 23.244], [2.904, 0.721, 15.609], [0.816, 1.629, 17.427], [0.946, 7.955, 21.228], [8.152, 8.139, 19.201], [2.774, 0.27, 17.796], [4.356, 2.982, 19.154], [6.203, 5.114, 23.238], [0.948, 2.706, 21.234], [7.656, 9.763, 18.002], [6.212, 0.688, 17.709], [6.201, 1.298, 21.714], [9.7, 2.67, 23.186], [2.697, 7.922, 23.184], [6.2, 10.362, 23.241], [2.701, 10.364, 23.242], [4.449, 0.183, 21.422], [7.949, 2.706, 21.23], [4.368, 4.396, 17.66], [9.835, 5.546, 17.707], [7.956, 3.109, 19.091], [0.933, 2.914, 19.048], [4.593, 8.076, 16.233], [6.521, 6.86, 19.498], [7.947, 1.818, 17.474], [0.95, 9.211, 22.813], [7.95, 9.21, 22.811], [9.701, 10.36, 23.243], [6.217, 1.458, 19.516], [2.624, 1.535, 19.452], [6.157, 4.041, 19.406], [9.643, 0.295, 17.912], [1.02, 6.897, 17.523], [7.95, 0.181, 21.424], [2.64, 5.563, 18.072], [5.996, 5.614, 18.065], [9.699, 7.919, 23.181], [1.127, 8.263, 19.136], [2.407, 6.681, 19.639], [7.952, 3.964, 22.811], [3.426, 2.203, 13.927], [9.699, 5.113, 23.24], [0.864, 9.652, 17.448], [0.95, 3.962, 22.817], [4.774, 9.756, 17.284], [6.199, 2.673, 23.182], [4.778, 6.473, 14.68], [0.95, 0.179, 21.423], [0.952, 5.428, 21.424], [2.699, 2.673, 23.188], [9.702, 6.547, 21.711], [4.441, 7.958, 21.228], [9.709, 5.644, 15.506], [4.449, 5.432, 21.423], [1.02, 4.348, 17.459], [8.849, 7.517, 17.268], [4.239, 6.806, 17.656], [2.762, 8.236, 15.507], [7.831, 7.548, 16.362], [4.424, 1.704, 17.616], [8.953, 10.102, 14.419], [4.146, 3.16, 13.102], [5.271, 1.039, 14.925], [7.856, 4.811, 17.651], [9.676, 1.563, 19.503], [3.879, 1.316, 14.881], [0.899, 1.748, 15.084], [2.237, 7.292, 10.684], [8.183, 7.713, 15.041], [6.569, 7.264, 16.724], [3.469, 8.031, 13.518], [0.547, 8.236, 15.808], [10.451, 2.057, 12.826], [5.0, 4.021, 13.811]]}, "run_times": ["melt and quench of 2 cells with the learned potential PET-MAD, 64 runs (162 atoms): 2,116 to 6,489 s each on 4 vCPUs (AMD EPYC, Intel Xeon).", "r²SCAN relaxation, 128 runs (162 atoms): 113 to 1,052 s each on 16 vCPUs (AMD EPYC, Intel Xeon).", "HSE06 single point, 4 runs (162 atoms): 430 to 796 s each on 16 vCPUs (AMD EPYC, Intel Xeon)."]}